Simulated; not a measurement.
{"formula": "C5HN7", "space_group": "P2_1/c", "property": "band gap", "method": {"name": "HSE06, without phonons or spin–orbit coupling, but for the values that name the coupling", "program": "dft", "known_error": ""}, "notes": ["HSE06's band edges were sought on its k-mesh, at points where the ground state's bands lie at or near their edges, and where its own levels pointed to a narrower gap. So a place that symmetry doesn't fix is usually taken from those bands, and is only rough.", "Coordinates of k are in the reciprocal axes of the conventional cell."], "values": {"band_gap_eV": 3.69, "gap_type": "indirect, but nearly direct", "valence_top_at": "near k = (0.34, 0, 0.19)", "conduction_bottom_at": "zone-boundary point k = (0.5, 0, 0)", "least_direct_gap_eV": 3.7, "least_direct_gap_at": "near k = (0.41, 0, 0.1)", "band_gap_with_spin_orbit_eV": 3.69}, "structure": {"cell": {"a": 7.218, "b": 12.68, "c": 9.223, "beta": 127.82}, "sites": [["C", "4e", 0.015, 0.244, 0.5029], ["C", "4e", 0.0144, 0.5772, 0.1615], ["C", "4e", 0.0764, 0.6796, 0.1494], ["C", "4e", 0.2026, 0.22, 0.6863], ["C", "4e", 0.263, 0.6704, 0.7269], ["H", "4e", 0.3751, 0.7128, 0.4292], ["N", "4e", 0.04, 0.5082, 0.8356], ["N", "4e", 0.1032, 0.6625, 0.547], ["N", "4e", 0.2538, 0.7372, 0.2952], ["N", "4e", 0.3575, 0.2008, 0.8368], ["N", "4e", 0.4317, 0.5157, 0.7734], ["N", "4e", 0.4331, 0.5982, 0.8455], ["N", "4e", 0.4527, 0.0623, 0.2271]], "relaxed_in": "r²SCAN+rVV10", "starting_structure": "a measured one from the Crystallography Open Database"}, "ground_state": {"method": "r²SCAN+rVV10", "program": "dft", "energy_above_hull_meV_per_atom": 446, "band_gap_eV": 2.92, "magnetic_order": "none"}, "notes_on_the_results": {"notes": ["At their nearest, the two edges' k-points lie 0.15 Å⁻¹ apart.", "Spin–orbit coupling doesn't change the gap in r²SCAN on this structure, and so is taken not to change HSE06's."]}, "run_times": {"this_property": ["HSE06 single point with band energies (52 atoms, 20 k-points, bands at 8 k-points): 79 s on 32 vCPUs (Intel Xeon).", "r²SCAN single point, 2 runs (52 atoms): 10 s (20 k-points) and 21 s (60 k-points) on 16 vCPUs (Intel Xeon).", "r²SCAN single point with band energies, 3 runs (52 atoms, 20 k-points): from 12 s (bands at 59 k-points) to 28 s (bands at 30 k-points) on 16 vCPUs, summing to 59 s.", "r²SCAN+SOC single point with band energies (52 atoms, 20 k-points, with a search for the band edges over many further k-points): 21 s on 16 vCPUs (AMD EPYC).", "Together these used 72 vCPU-minutes.", "Of these, the runs added for a study of the band edges with spin–orbit coupling (methods run: r²SCAN, r²SCAN+SOC) used 30 vCPU-minutes.", "A calculation may also rest on runs that weren't added for it."]}}